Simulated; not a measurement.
{"formula": "Li5RuO6", "space_group": "C2/m", "property": "magnetic ground state among collinear orders", "method": {"name": "r²SCAN", "program": "dft", "known_error": "On oxides and halides that come out as metals without a U in our tests, it told rightly whether a magnet has a net moment or is an antiferromagnet in 25 of 44, and gave moments to 32 of 38 that have no magnetic order. Its competing phases and elements may have used any of our builds. Put on one zero, their energies agreed within 0.13 meV per atom in nine of ten, but about one magnetic run in fifty ended in another state."}, "notes": ["The moments are spins alone, and a site's is that within a sphere whose radius is about 0.4 of its atom's shortest bond. That holds only a third to three quarters of a 4d or 5d ion's spin.", "A label such as O2 counts that element's sites, in the structure's order.", "The polarisation is averaged over about 0.1 eV.", "Without a U, r²SCAN can turn an insulating oxide or halide with moments into a metal.", "r²SCAN can give a metal moments that are too large, or that the real one lacks, and can choose the wrong order."], "caution": "Some of these results are doubtful; see the notes after them.", "values": {"magnetic_order": "ferromagnetic", "kind_of_order_is_decided_in_this_method": true, "net_moment_μB_per_formula_unit": 1.0, "magnetisation_T": 0.12, "site_moments_μB": {"Ru": 0.58, "O2": 0.04}, "spin_polarisation_at_fermi_level_percent": 100, "whole_band_gap_of_the_insulating_spin_eV": 1.01, "list_of_orders": [{"order": "parallel spins", "energy_meV_per_magnetic_atom": 0}, {"order": "spins opposed in half of the Ru–Ru pairs at 4.95 Å, none at 4.99 Å and half at 5.72 Å", "energy_meV_per_magnetic_atom": 9.2}, {"order": "spins opposed in all of the Ru–Ru pairs at 4.95 Å, none at 4.99 Å and all at 5.72 Å", "energy_meV_per_magnetic_atom": 15.8}, {"order": "spins opposed in none of the Ru–Ru pairs at 4.95 Å, 2/3 at 4.99 Å and all at 5.72 Å", "energy_meV_per_magnetic_atom": 34}]}, "structure": {"cell": {"a": 4.99, "b": 8.645, "c": 4.954, "beta": 109.77}, "sites": [["Li", "2a", 0, 0, 0], ["Li", "4g", 0, 0.3221, 0], ["Li", "4h", 0, 0.1681, 0.5], ["Ru", "2d", 0, 0.5, 0.5], ["O", "4i", 0.2708, 0, 0.7302], ["O", "8j", 0.2335, 0.345, 0.7359]], "relaxed_in": "r²SCAN", "starting_structure": "a calculated one from the Open Quantum Materials Database"}, "ground_state": {"method": "r²SCAN", "program": "dft", "energy_above_hull_meV_per_atom": 11}, "notes_on_the_results": {"notes": ["By their coarse meshes of k-points, the list's energies can be several meV off.", "This is the lowest state found from eight collinear starts. The list's distances and energies, per Ru, are from rougher runs with fewer k-points, on the structure relaxed from parallel spins. With the two compared states relaxed and with the full k-points, the best other state of short period (spins opposed in all of the pairs at 4.95 Å, none at 4.99 Å and all at 5.72 Å) lies 13.1 meV per Ru higher. An order that turns over less often, as with two layers up and two down, or unevenly, as with one spin in four, lies closer to parallel spins, at +8.6 meV per Ru with the full k-points, but isn't counted as the best other state. The list leaves out further states, from +36 up.", "It is a half-metal, with its gap in the minority spin.", "The ground state leaves out spin–orbit coupling, which is strong on Ru, and can change or remove the moments, and with them the order and any gap."]}}